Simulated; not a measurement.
{"formula": "TiVAl", "space_group": "P6_3/mmc", "property": "magnetic moments under pressure", "method": {"name": "r²SCAN, from cells of slightly less and more volume with the shape and atoms relaxed, at 0 K", "program": "dft", "known_error": "In our tests of r²SCAN on three strongly magnetic metals, the net moment's fall with pressure was within 12% of the measured one in two of them, but three times too small in YFe₂, and in 29 crystals whose d ln m/d ln V was 1 or more, another meta-GGA found no magnetic order in half, and typically differed by a factor of two in the rest."}, "notes": ["r²SCAN can give V, Cr or Mn moments that are too large, or that the real metal lacks, and may then make it far too soft. In one test, on ten metals in which a third or more of the atoms were of those elements and had at least 1 μB, three bulk moduli were 24 to 43% below the measured ones, and the rest within 18%.", "The remaining notes are on the crystal's structure and ground state.", "r²SCAN can give a metal moments that are too large, or that the real one lacks, and can choose the wrong order.", "r²SCAN's large moments on V made several metals' volumes over 5% too large in our tests."], "structure": {"cell": {"a": 4.463, "c": 5.414}, "sites": [["Ti", "2a", 0, 0, 0], ["V", "2c", "1/3", "2/3", 0.25], ["Al", "2d", "1/3", "2/3", 0.75]], "relaxed_in": "r²SCAN", "starting_structure": "a calculated one from the Open Quantum Materials Database"}, "values": {"log_moment_slope_with_log_volume": 1.9, "hydrostatic_bulk_modulus_GPa": 113}, "ground_state": {"method": "r²SCAN", "program": "dft", "energy_above_hull_meV_per_atom": 46, "magnetic_order": "antiferromagnetic"}, "notes_on_the_results": {"notes": ["With 2% less and more volume (steps of 0.02 in ln V), and the shape and atoms relaxed, in the same magnetic order, the pressure changes by +2.34 and −2.18 GPa, which is a bulk modulus of 113 GPa. Each 1% of volume changes a by 0.30% and c by 0.41%.", "The integral of the spin density's size, which is 0.96 μB per atom, changes by −3.97% when squeezed and by +3.65% when stretched, so d ln m/d ln V is 1.90."]}, "run_times": {"this_property": ["r²SCAN relaxation in a fixed cell, 5 runs (6 atoms, 1,089 k-points, spin-polarised, 1 step): 6 to 18 s each on 16 vCPUs, summing to 59 s."]}}